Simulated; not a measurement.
{"formula": "CsOH", "space_group": "Cmc2_1", "property": "relaxed structure and ground state", "method": {"name": "HSEsol", "program": "dft", "in_general": "The crystal is relaxed with density functional theory in a plane-wave PAW code, using HSEsol, a hybrid of PBEsol with a quarter of exact exchange at short range, with spin. DFT starts from a learned potential's guess (PET-MAD or PET-OMat) where that lies near the starting structure, and from the starting structure too where the guess goes far. A few collinear magnetic orders are tried wherever a moment survives, and the relaxation keeps the starting symmetry unless such an order lowers it. All this is at 0 K, for perfectly ordered crystals, without zero-point energy, spin–orbit coupling, a Hubbard U or long-range dispersion forces. Here r²SCAN relaxes each crystal first and searches its magnetic orders. HSEsol then relaxes it again on a coarser k-mesh, and its energy is corrected to the usual mesh by the change that r²SCAN shows between the two. In HSE06, where we tested it, that leaves an error of about 2 meV per atom in an insulator, and up to 20 in a metal. Where both functionals give a crystal no moments and a gap of over 0.15 eV, and r²SCAN shows that the coarser mesh displaces its structure, that is corrected in the same way.", "caveats": ["HSEsol keeps HSE06's screening length, which HSE06's authors chose partly by its agreement with 13 solids' measured band gaps, and this crystal may have been among them.", "At room temperature it is in Cmcm, with each H in one of two places at random. This is an ordered model of it."]}, "values": {"volume_Å3_per_atom": 17.59, "density_g_per_cm3": 4.72, "formation_energy_eV_per_atom": -1.366, "band_gap_eV": 5.46, "least_direct_gap_eV": 5.53, "magnetic_order": "none"}, "structure": {"cell": {"a": 4.295, "b": 11.186, "c": 4.395}, "sites": [["Cs", "4a", 0, 0.1386, 0], ["O", "4a", 0, 0.4092, 0.0363], ["H", "4a", 0, 0.4678, 0.8727]], "relaxed_in": "HSEsol", "starting_structure": "a calculated one from the Materials Project", "before_relaxation": {"space_group": "Cmc2_1", "cell": {"a": 4.322, "b": 11.383, "c": 4.504}, "sites": [["Cs", "4a", 0, 0.1384, 0], ["O", "4a", 0, 0.4083, 0.0287], ["H", "4a", 0, 0.467, 0.8709]]}}, "notes_on_the_results": {"notes": ["Relaxed CsOH: space group Cmc2_1, 6 atoms in the primitive cell, 17.59 Å³ per atom, 4.72 g/cm³", "Neighbours: Cs has 7 O at 3.01 to 3.35 Å. O has 1 H at 0.97 Å and 7 Cs at 3.01 to 3.35 Å. H has 1 O at 0.97 Å, and faces 1 O at 2.02 Å (O–H···O 179°). The shortest Cs–Cs distance is 3.80 Å.", "Formation energy: −1.366 eV per atom, from bcc Cs (space group Im-3m), O₂ molecules and H₂ molecules.", "Magnetism: no moments.", "r²SCAN had relaxed the crystal to 18.55 Å³ per atom.", "Band gap (HSEsol): 5.46 eV, indirect, from the zone-boundary point k = (0.5, 0.5, 0.5) to the zone-boundary point k = (0, 1, 0). The least direct gap is 5.53 eV, at Γ. On this structure r²SCAN's gap is 4.47 eV, and its least direct gap is 4.54 eV. Here k is in the reciprocal axes of the conventional cell."]}, "run_times": {"this_calculation": ["r²SCAN single point, 4 runs (6 atoms): from 6 s (36 k-points) to 12 s (420 k-points) on 4 vCPUs (Intel Xeon), summing to 37 s.", "r²SCAN relaxation (6 atoms, 96 k-points, 5 steps): 10 s on 4 vCPUs (Intel Xeon).", "HSEsol relaxation (6 atoms, 36 k-points, 6 steps): 37 s on 16 vCPUs (Intel Xeon).", "r²SCAN single point with band energies, 3 runs (6 atoms, 120 k-points): from 6 s (bands at 8 k-points) to 14 s (bands at 115 k-points) on 4 vCPUs (Intel Xeon), summing to 31 s.", "HSEsol single point with band energies (6 atoms, 75 k-points, bands at 5 k-points): 20 s on 16 vCPUs (Intel Xeon).", "Together these used 20 vCPU-minutes."]}}